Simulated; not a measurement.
{"formula": "TlSr2FeO5", "space_group": "Cmc2_1", "property": "band gap", "method": {"name": "HSE06, without phonons or spin–orbit coupling, but for the values that name the coupling", "program": "dft", "known_error": "In our tests on 44 magnetic insulators of 3d metals, HSE06 missed the measured gap, mostly an edge of absorption, by 0.7 eV on average, and was usually too wide."}, "notes": ["Whether the gap is direct is judged in the zone of the magnetic cell, which is twice as large as the crystal's primitive cell and folds its bands.", "Excitations within a partly filled d shell can absorb light far below this gap.", "That is with the moments along c, and is only an estimate, since a magnet's band edges may be other states in the two methods.", "The remaining notes are on the crystal's structure and ground state.", "r²SCAN+U can choose the wrong magnetic order, or give one to a crystal that really has none."], "caution": "The crystal's structure or ground state is in some doubt; see the notes after the results.", "structure": {"cell": {"a": 3.397, "b": 14.554, "c": 10.352}, "sites": [["Tl", "4a", 0, 0.2167, 0], ["Sr", "4a", 0, 0.1172, 0.2977], ["Sr", "4a", 0, 0.1282, 0.7159], ["Fe", "4a", 0, 0.4923, 0.5265], ["O", "4a", 0, 0.0479, 0.9631], ["O", "4a", 0, 0.2876, 0.3554], ["O", "4a", 0, 0.2957, 0.6409], ["O", "4a", 0, 0.3792, -0.0078], ["O", "4a", 0, 0.5021, 0.2065]], "relaxed_in": "r²SCAN+U (U = 2.5 eV on Fe)", "starting_structure": "a calculated one from the Alexandria database"}, "values": {"band_gap_eV": 2.7, "gap_type": "indirect, but nearly direct", "least_direct_gap_eV": 2.72, "band_gap_with_spin_orbit_eV": 2.7, "sizes_of_the_largest_moments_within_atomic_spheres_μB": {"Fe": 3.75, "O": 0.21}}, "ground_state": {"method": "r²SCAN+U", "program": "dft", "energy_above_hull_meV_per_atom": 30, "band_gap_eV": 1.85, "band_gap_with_spin_orbit_eV": 1.85, "magnetic_order": "antiferromagnetic"}, "notes_on_the_results": {"notes": ["Spin–orbit coupling doesn't change the gap in r²SCAN+U on this structure, and so is taken not to change HSE06's.", "The remaining notes are on the crystal's structure and ground state.", "The crystal's relaxation moved far from the starting structure."]}, "run_times": {"this_property": ["HSE06 single point with band energies (36 atoms, 12 k-points, bands at 7 k-points, spin-polarised): 2.0 min on 16 vCPUs (Intel Xeon)."]}}